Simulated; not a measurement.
{"formula": "CrNi2Pd", "space_group": "P4/mmm", "property": "magnetocrystalline anisotropy and orbital moments", "method": {"name": "r²SCAN with spin–orbit coupling, in the projected form, by second variation, summed by tetrahedra", "program": "dft", "known_error": "On 20 ferromagnetic metals in our tests, given their measured structures and orders, it had the measured easy direction for 16 and the anisotropy constant within a factor of two for 10, but another order can reverse its sign. r²SCAN has no unique form for spins that can tilt. On 60 random magnets with small cells, in the DFT code but with smearing, older PAW data and coarser k-meshes, the spin–orbit part in its multicollinear form, which we trust less, differed from the projected form's by a median of 21%, and had the other sign for 6. In the projected form, second variation came within 10% of self-consistent runs for 56 of the 58 of those that had both."}, "notes": ["In the calculated order, spins are opposed in all of the Cr–Cr pairs at 2.59 Å and in none at 3.67 Å. The real crystal's pattern can be another.", "The anisotropy is for 0 K, and includes the dipolar energy. We haven't tested the orbital moments against measurements.", "The remaining notes are on the crystal's structure and ground state.", "r²SCAN puts the magnetic metals Cr, Fe and Co too low in energy beside many of their compounds, so one that has been made can seem unstable, most of all where that element is among its competing phases.", "r²SCAN can give a metal moments that are too large, or that the real one lacks, and can choose the wrong order."], "caution": "Some of these results are doubtful; see the notes after them.", "structure": {"cell": {"a": 2.595, "c": 7.298}, "sites": [["Cr", "1a", 0, 0, 0], ["Ni", "2h", 0.5, 0.5, 0.2411], ["Pd", "1b", 0, 0, 0.5]], "relaxed_in": "r²SCAN", "starting_structure": "a calculated one from the Alexandria database"}, "values": {"anisotropy_constant_MJ_per_m3": 0.084, "anisotropy_energy_meV_per_magnetic_atom": 0.026, "easy_axis": "c", "direction_is_clear_of_the_k_point_error": true, "spin_magnetisation_T": 0.17, "orbital_moments_μB": {"spins along c": {"Cr": -0.004, "Ni": 0.03, "Pd": 0.009}, "spins along a": {"Cr": 0.005, "Ni": 0.025, "Pd": 0.008}}}, "ground_state": {"method": "r²SCAN", "program": "dft", "energy_above_hull_meV_per_atom": 98, "magnetic_order": "ferrimagnetic"}, "notes_on_the_results": {"notes": ["Spin–orbit coupling is added to the collinear state by second variation. In r²SCAN the spin moments within atomic spheres are Cr 2.66 and −2.71; Ni 0.39; Pd 0.06 μB. The magnetic atoms are taken to be those of Cr.", "The easy axis is c. Spins at right angles to it, along a, cost 0.0256 meV per magnetic atom more, so K = 0.084 MJ/m³, to within about 0.020 from the k-points and how they are summed.", "In meV per magnetic atom, the energy along a less that along c is made of −0.015 from spin–orbit coupling in second variation with smearing, −0.009 from removing the smearing and +0.050 from the dipolar fields between the atoms (without a sample's shape). Half the change in each element's spin–orbit energy is Cr +0.045, Ni −0.041, Pd −0.021. That splits what two elements cause together equally between them, and would add up to the first part if second order were exact. The shares leave out what removing the smearing adds, so they are at best a rough guide to which element causes the anisotropy.", "Orbital moments are means over a site's atoms, projected on orthogonalised (Löwdin) atomic orbitals, in second variation, and positive where parallel to the atom's spin.", "The anisotropy field 2|K|/M would be 1.21 T and the hardness 1.86, but no field, magnetic hardness or energy product is given as a value where μ₀M is under 0.2 T.", "The elements' parts nearly cancel, so second variation may be far off a self-consistent result.", "The dipolar part is summed over the spin density of the run without spin–orbit coupling. It leaves out each atom's field on itself, taking an atom to be all the points that lie nearest to it. With touching spheres as the atoms, it would be +0.052 meV per magnetic atom, in place of +0.050.", "In its projected form, r²SCAN sees the spin density only along the direction that is being tested, so a tilt of the spins away from that direction has no exchange field.", "The finest k-mesh has 4,096 points. The directions' energies are summed on it by tetrahedra, which have no smearing but converge more slowly with the k-mesh. The density, the spin and orbital moments and the elements' shares have a Gaussian smearing of 0.1 eV. The PAW data and the cutoff, of 528 eV, are the defaults of the DFT code."]}, "run_times": {"this_property": ["r²SCAN single point (8 atoms, 512 k-points, spin-polarised): 25 s on 4 vCPUs (Intel Xeon).", "NumPy and SciPy, dipolar sum over the spin density: 4 s on 4 vCPUs (Intel Xeon).", "r²SCAN single point with force-theorem magnetic anisotropy, continued from the converged state, 2 runs (8 atoms, 512 k-points, spin-polarised): 60 s and 3.6 min (4,096-point k-mesh for the non-self-consistent bands) on 4 vCPUs (Intel Xeon).", "Together these used 21 vCPU-minutes."]}}